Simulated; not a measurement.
{"formula": "MnPd9Te2", "space_group": "P4/mmm", "property": "Bader charges", "method": {"name": "r²SCAN, with Bader's analysis of the density", "program": "our DFT code", "known_error": "In our tests on over 100 crystals, our DFT code's and VASP's mean charges of an element differed by 0.01 e in the median, and by about 0.3 e at most, in perchlorates, where our DFT code's match a calculation with all the electrons."}, "notes": ["Sites are numbered by element in the order of the structure's list, and are given only where an element's atoms differ by 0.05 e or more.", "A Bader charge is not an oxidation state: in a salt it's usually smaller, and in an alloy it also counts how the atoms share the space.", "Our own script averages the atoms' charges, and gives any maximum of the density on a bond between two like atoms of a non-metal or metalloid to those atoms.", "Electrons between the atoms, as in an electride, count as an atom's unless the density has a maximum there.", "The values leave out spin–orbit coupling.", "The remaining notes are on the crystal's structure and ground state.", "r²SCAN can give a metal moments that are too large, or that the real one lacks, and can choose the wrong order."], "structure": {"cell": {"a": 4.022, "c": 11.939}, "sites": [["Mn", "1a", 0, 0, 0], ["Pd", "1c", 0.5, 0.5, 0], ["Pd", "2e", 0, 0.5, 0.5], ["Pd", "2h", 0.5, 0.5, 0.334], ["Pd", "4i", 0, 0.5, 0.1591], ["Te", "2g", 0, 0, 0.3222]], "relaxed_in": "r²SCAN", "starting_structure": "a calculated one from the Alexandria database"}, "values": {"mean_charges_e": {"Mn": 0.95, "Pd": -0.19, "Te": 0.36}, "charges_of_unlike_sites_e": {"Pd1": -0.29, "Pd2": -0.1, "Pd3": -0.11, "Pd4": -0.24}, "mean_basin_volumes_Å3": {"Mn": 11.3, "Pd": 16.0, "Te": 18.8}}, "ground_state": {"method": "r²SCAN", "program": "our DFT code", "energy_above_hull_meV_per_atom": 79, "magnetic_order": "ferromagnetic"}, "run_times": {"this_property": ["Our DFT code, r²SCAN single point with Bader charges (12 atoms, 864 k-points, spin-polarised): 62 s on 16 vCPUs (Intel Xeon)."]}}